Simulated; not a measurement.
{"formula": "AgS2", "space_group": "C2/m", "property": "lattice thermal conductivity", "of": {"temperature_K": 600}, "method": {"name": "the phonons' Boltzmann equation with three-phonon, four-phonon and isotope scattering, and wave-like tunnelling between branches, on forces from r²SCAN+rVV10", "program": "The DFT code, phono3py 4.13 and FourPhonon 1.3, with our own scripts for the force constants", "known_error": "In our test of r²SCAN+rVV10 near 300 K on 14 crystals of layers or chains, and none of molecules, it was typically a factor of 1.4 from the measured value, and mostly too high."}, "notes": ["The conductivity is a mean over directions, for the perfect lattice as it is at 0 K, whether or not that survives to this temperature.", "The force constants were fitted to the forces in 244 randomly displaced supercells, with Born charges found by perturbation theory with r²SCAN.", "Across weak bonds the value is the least sure: in three layered crystals, other random supercells moved it by 11 to 24%, and the ratio of the best direction to the worst by up to 37%.", "The strongest bonds set the cubic forces' share, which says little of a loosely held atom.", "The carriers' medians are weighted by the heat that each mode carries, and that of the free path needn't be the product of the other two. These medians follow whichever modes still carry the heat, so more scattering can raise them.", "The carriers' speed along a direction is only its part that way, and the figures that name no direction are of the mean.", "Branches are counted from the lowest at each wavevector.", "The phonons' mesh has 2,142 wavevectors, and a listed mode's share of the heat is that of all its equivalent wavevectors together. The modes nearest Γ also stand for the longer waves that the mesh misses, so their shares, and those of the lowest frequencies, depend on the mesh. The four-phonon rates are sampled at random, so the lifetime and share of a mode that is scattered mostly that way can be far off.", "Tunnelling between branches is in the conductivity, and is left out of the shares of the heat and of the medians.", "An element's sites are numbered in the order in which the structure lists them.", "Wavevectors q are in the reciprocal axes of the conventional cell.", "The remaining notes are on the crystal's structure and ground state.", "r²SCAN+rVV10 puts Cu's and Ag's filled d levels too high, so such a compound's gap is typically 0.6 to 1.1 eV too narrow, and can close."], "caution": "Some of these results are doubtful; see the notes after them.", "structure": {"cell": {"a": 10.603, "b": 3.672, "c": 7.684, "beta": 123}, "sites": [["Ag", "4i", 0.1318, 0, 0.494], ["S", "4i", 0.2974, 0, 0.2375], ["S", "4i", 0.4849, 0, 0.2282]], "relaxed_in": "r²SCAN+rVV10", "starting_structure": "a calculated one from the Alexandria database"}, "values": {"conductivity_W_per_m_K": 1.5, "conductivity_by_axis_W_per_m_K": {"a": 0.97, "b": 2.9, "c": 0.63}, "principal_conductivities_W_per_m_K": [0.49, 0.97, 2.9], "isotopically_pure_conductivity_W_per_m_K": 1.5, "conductivity_in_100_nm_grains_W_per_m_K": 1.3, "conductivity_by_axis_within_one_100_nm_grain_W_per_m_K": {"a": 0.85, "b": 2.6, "c": 0.53}, "frequency_below_which_heat_is_carried_in_100_nm_grains_cm-1": {"50%": 48, "90%": 86}, "percent_of_heat_by_the_lowest_three_branches_in_100_nm_grains": 75, "lattice_thermal_diffusivity_mm2_per_s": 0.76, "isochoric_heat_capacity_MJ_per_m3_K": 1.93, "heat_carriers": {"median_free_path_nm": 8.7, "median_speed_km_per_s": 1.8, "median_lifetime_ps": 4.4, "percent_of_heat_capacity_that_carries_half_the_heat": 2.7}, "heat_carriers_along_the_best_direction": {"median_speed_km_per_s": 1.8, "median_lifetime_ps": 3.9, "percent_of_heat_capacity_that_carries_half_the_heat": 2.5}, "heat_carriers_along_the_worst_direction": {"median_speed_km_per_s": 1.2, "median_lifetime_ps": 9.5, "percent_of_heat_capacity_that_carries_half_the_heat": 0.24}, "frequency_below_which_heat_is_carried_cm-1": {"50%": 45, "90%": 83}, "percent_of_heat_by_frequency_cm-1": {"0 to 20": 13, "20 to 40": 32, "40 to 60": 26, "60 to 80": 17, "80 to 100": 5, "100 to 120": 2, "over 120": 5}, "percent_of_heat_by_branch": {"1": 23, "2": 30, "3": 24, "4": 13, "5": 3, "6": 2, "7 to 18": 4}, "modes_that_carry_the_most_heat": [{"branch": 3, "at": "q = (0, 1/17, 0)", "equivalent_wavevectors": 2, "frequency_cm-1": 24, "speed_km_per_s": 4.3, "lifetime_ps": 37, "percent_of_heat": 3.3}, {"branch": 3, "at": "q = (1/7, 1/17, −1/9)", "equivalent_wavevectors": 4, "frequency_cm-1": 25, "speed_km_per_s": 4.0, "lifetime_ps": 12, "percent_of_heat": 1.5}, {"branch": 3, "at": "q = (0, 1/17, 1/9)", "equivalent_wavevectors": 4, "frequency_cm-1": 27, "speed_km_per_s": 3.8, "lifetime_ps": 13, "percent_of_heat": 1.4}, {"branch": 3, "at": "q = (1/7, 0, 0)", "equivalent_wavevectors": 2, "frequency_cm-1": 17, "speed_km_per_s": 3.8, "lifetime_ps": 20, "percent_of_heat": 1.3}, {"branch": 3, "at": "q = (1/7, 1/17, 0)", "equivalent_wavevectors": 4, "frequency_cm-1": 26, "speed_km_per_s": 3.9, "lifetime_ps": 9.8, "percent_of_heat": 1.2}, {"branch": 3, "at": "q = (1/7, 0, −1/9)", "equivalent_wavevectors": 2, "frequency_cm-1": 19, "speed_km_per_s": 3.8, "lifetime_ps": 17, "percent_of_heat": 1.1}, {"branch": 3, "at": "q = (0, 0, 1/9)", "equivalent_wavevectors": 2, "frequency_cm-1": 15, "speed_km_per_s": 2.5, "lifetime_ps": 27, "percent_of_heat": 0.8}, {"branch": 2, "at": "q = (1/7, 0, −1/9)", "equivalent_wavevectors": 2, "frequency_cm-1": 8, "speed_km_per_s": 2.2, "lifetime_ps": 34, "percent_of_heat": 0.7}], "heat_capacity_weighted_anharmonic_linewidth_percent_of_frequency": 6.5, "that_linewidth_without_four_phonon_scattering_percent": 4.0, "cubic_forces_at_classical_thermal_displacements_percent_of_harmonic": 29, "four_phonon_percent_of_heat_carrying_phonons_scattering": 31, "tunnelling_percent_of_conductivity": 10}, "ground_state": {"method": "r²SCAN+rVV10", "program": "dft", "energy_above_hull_meV_per_atom": 91, "magnetic_order": "none"}, "notes_on_the_results": {"notes": ["The direction of the lowest principal value lies along the normal to a and b.", "The conductivity would be 65% higher without four-phonon scattering, and 6% lower in the relaxation-time approximation. The rise without four-phonon scattering is more than those collisions' share suggests, partly since it rests on modes with little other scattering, which are sampled coarsely.", "Our own correction for the longest sound waves, which phono3py's mesh samples poorly, gives 6% of the conductivity.", "The grains' walls are taken to scatter every phonon. The conductivity in grains includes 0.14 W/(m K) of tunnelling, which was calculated again with the walls' scattering added to the modes' widths. The values by axis within one grain include tunnelling.", "Tunnelling isn't calculated again for the mean values without four-phonon scattering and with one isotope of each element, but is held at 0.14 W/(m K).", "By the fitted force constants, the lowest optical mode at Γ is 43 cm⁻¹, with 53% of its kinetic energy on Ag and 47% on S (25% on S2 and 23% on S1); and the lowest mode of the waves that double the cell, at q = (0, 0, 1/2), is 19 cm⁻¹, moving the atoms mostly along a, with 66% of its kinetic energy on Ag and 34% on S (17% on S2 and 17% on S1). Under 40 cm⁻¹ the fit can be off by tens of cm⁻¹, and can hide a weak instability. A mode can be low because its atoms are heavy, so these shares needn't show which atom is held most loosely.", "At 600 K its phonons are strongly damped. Heat then also shifts their frequencies, which is left out, and can change the value by a third or more.", "The fitted force constants give no imaginary phonon.", "Its harmonic spectrum, by frozen waves, leaves it unsettled whether any mode is imaginary.", "The remaining notes are on the crystal's structure and ground state.", "The crystal lies 91 meV per atom above another structure of this formula, one built by analogy in space group Pa-3."]}, "run_times": {"this_property": ["Drawing of randomly displaced supercells: 1 s on 4 vCPUs (AMD EPYC).", "r²SCAN+rVV10 single point, 248 runs: from 4 s (18 atoms, 45 k-points) to 42 s (24 atoms, 45 k-points) on 16 vCPUs, summing to 41 min.", "r²SCAN DFPT permittivity and Born charges with their ground state (6 atoms, 300 k-points, 1,200-point k-mesh for the density and further k-points of its own for the field's response): 71 s on 16 vCPUs (Intel Xeon).", "phono3py and FourPhonon, phonon Boltzmann transport with three-phonon scattering and randomly sampled four-phonon processes, after a fit of force constants to given forces (6 atoms, 2,142 three-phonon q-points): 4.5 min on 16 vCPUs (AMD EPYC).", "Together these used 12 vCPU-hours."]}}